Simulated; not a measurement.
{"what": "The passage of one Fe atom through monolayer h-BN with a four-atom hole (one B and its three neighbours).", "series": ["Metals through monolayer h-BN with a four-atom hole (one B and its three neighbours) (the metal changes)", "Fe through openings in monolayer h-BN (the opening changes)"], "method": "Plane-wave PAW DFT in our DFT code, with a smooth cutoff about 510 eV, Gaussian smearing of 0.01 eV, a dipole correction and a search for lower electronic states at each minimum and top. Structures, and every value that names no other method, are from r²SCAN+rVV10 on Γ alone, at its own lattice constant. The values of HSE06+rVV10, rev-vdW-DF2, RPBE are single points at those structures, and not their own minima or saddles. HSE06's rVV10 has our DFT code's own fitted damping. RPBE has no dispersion. The periodic cell is neutral, with one guest, and the sheet free-standing, with no substrate, metal film or field. Energies are static, with no zero-point or thermal terms, and with collinear spin and no spin–orbit coupling.", "search": "The learned potential PET-MAD-S 1.6 proposed the structures: it dropped the atom on up to ten spots of each face (or of one, where they're alike) and put it at 16 random places in the sheet, all within 3.1 Å of the defect's middle. The minima and tops given here were then relaxed in r²SCAN+rVV10, with every atom free and the cell fixed, the tops by a climbing elastic band. The atom was also dropped into the widest channel in r²SCAN+rVV10 itself. The path is the lowest over all those hops, which may be joined through copies by symmetry. Hops that looked far lower than the highest weren't climbed. No path was tried on which the atom stays behind in place of one of the sheet's, so a lower route may exist.", "lab_check": "The barriers are unchecked, as we found no measured one for a metal's passage through a known opening. Against related measurements, mostly on supported sheets or bulk crystals, r²SCAN+rVV10 missed two of our marks. Taking a top under the free atom's energy plus 0.3 eV as passable, it gave 4 of 5 reported outcomes (3 of them inferred with DFT's help), but not the only one that was blocked, Au at bilayer silica. For K on graphene it gave a binding 46% (0.46 eV) stronger, and a height just over 7% lower, than those on graphite, against marks of 25% and 7%. It met our marks on 6 bond lengths in graphene's holes (1.2% off on average; 4 are EXAFS fits of N-doped carbon powders) and on adatoms' sites and magnetism (5 of 6 right, but not Co's site).", "known_errors": "The search can miss a lower path or minimum. A second one, with other random starts and twice the effort, moved 5 of 58 random cases' barriers by over 0.1 eV: one down by 0.4 eV (53%), and four up by 8 to 14%. Another learned potential led DFT to a barrier over 0.1 eV lower in 2 of 27 (by 4 to 5%), and to such a deeper minimum in 1 of 28 (by 7% of its binding). Cells about twice as large moved 10 barriers by 0.05 eV on average (1.5% of their mean, but 45% of the smallest), and their binding energies by up to 7%, though the cases that depend most on the k-mesh weren't among them. In 4 cases VASP, on the same structures, differed by up to 0.02 eV in the barrier (at most 8%) and up to 0.13 eV in the binding energy (29% of that one).", "definitions": "A minimum counts if the guest has pulled none of the sheet's atoms from its place and lies within 3.9 Å of the defect's axis, or else only where no other was found. A landing is the lowest such one that an atom dropped from that side relaxed into, which can lie within the sheet, or at which the proposed paths stopped at over 0.5 Å from the middle on that side, if the way from there has the same top. A barrier is the path's top over that landing, so it leaves out the energy to get away again afterwards. The binding energy is the free atom's and the empty sheet's, less that of the deepest minimum that counts, which needn't lie on the path. A height is over the sheet's middle plane, as that lies about the atom. The solid metal is bcc Fe.", "empty_sheet": {"cell": "B35N33", "unstrained_lattice_constant_A": 2.499, "faces_are_alike": true, "widest_straight_channel_radius_to_the_nuclei_A": 2.35, "buckling_A": 0.0, "cell_moment_muB": {"r²SCAN+rVV10": 0.0, "HSE06+rVV10": 0.0, "rev-vdW-DF2": 0.0, "RPBE": 0.0}, "highest_filled_and_lowest_empty_level_from_the_upper_vacuum_eV": {"r²SCAN+rVV10": [-6.24, -2.05], "HSE06+rVV10": [-6.78, -1.82]}, "about": "This is the lowest form that was found from starts near the plain cut. One whose atoms have hopped to other sites could be lower.", "largest_move_as_the_opening_relaxed_A": 0.27}, "free_atom_moment_muB": {"r²SCAN+rVV10": 4.0, "HSE06+rVV10": 4.0, "rev-vdW-DF2": 4.0, "RPBE": 4.0}, "outcome": "From above the atom relaxes as far as it does from below, so no barrier was found on the way in. What holds it back is the depth of its minimum. In r²SCAN+rVV10 the opening holds the atom 2.4 eV more tightly than the perfect sheet does, so getting away costs more than passing.", "energies": {"barrier_from_above_eV": {"r²SCAN+rVV10": 0.0}, "binding_energy_eV": {"r²SCAN+rVV10": 2.78, "HSE06+rVV10": 1.81, "rev-vdW-DF2": 2.81, "RPBE": 2.12}, "deepest_minimum_over_the_solid_metal_eV": {"r²SCAN+rVV10": 2.1}, "deepest_minimum_over_an_adatom_on_the_perfect_sheet_eV": {"r²SCAN+rVV10": -2.39, "HSE06+rVV10": -1.82, "rev-vdW-DF2": -2.52, "RPBE": -2.27}}, "agreement": {"binding_energy": "The 4 functionals span 1.00 eV (36% of r²SCAN+rVV10's value), and agree on the sign."}, "landing_from_above": {"height_A": 0.0, "nearest_neighbours_A": {"B": [1.98, 1.98]}, "guest_hirshfeld_moment_muB": 2.25, "guest_bader_charge_e": 0.37, "largest_move_of_a_sheet_atom_A": 0.2, "cell_moment_muB": {"r²SCAN+rVV10": 2.0, "HSE06+rVV10": 2.0, "rev-vdW-DF2": 2.0, "RPBE": 2.0}, "highest_filled_and_lowest_empty_level_from_the_upper_vacuum_eV": {"r²SCAN+rVV10": [-3.43, -2.19], "HSE06+rVV10": [-3.86, -2.02]}}, "structures": {"about": "Cartesian positions in Å, from r²SCAN+rVV10, of the guest and of 24 of the sheet's atoms about its way.", "cell": [[14.996, 0.0, 0.0], [-7.498, 12.987, 0.0], [0.0, 0.0, 14.0]], "empty": ["B -1.00 2.13 0.00", "N -1.22 3.57 0.00", "B 2.49 -4.29 0.00", "B 1.34 -1.93 0.00", "N 2.48 -2.84 0.00", "B 2.34 -0.19 0.00", "N 3.70 -0.73 0.00", "B 1.00 2.13 0.00", "N 2.26 1.31 0.00", "B 0.00 4.34 0.00", "N 1.22 3.57 0.00", "B 3.76 -2.17 0.00", "B 4.96 -0.01 0.00", "B 3.61 2.09 0.00", "B 2.47 4.30 0.00", "N -3.70 -0.73 0.00", "B -3.76 -2.17 0.00", "N -2.48 -2.84 0.00", "B -2.34 -0.19 0.00", "B -3.61 2.09 0.00", "N -2.26 1.31 0.00", "B 0.00 -4.17 0.00", "B -1.34 -1.93 0.00", "N 0.00 -2.61 0.00"], "landing_from_above": ["Fe 0.43 -0.23 0.00", "B -1.02 2.12 0.00", "N -1.20 3.57 0.00", "B 2.47 -4.29 0.00", "B 1.20 -2.06 0.00", "N 2.44 -2.84 0.00", "B 2.39 -0.01 0.00", "N 3.69 -0.70 0.00", "B 1.11 2.17 0.00", "N 2.40 1.46 0.00", "B 0.01 4.35 0.00", "N 1.23 3.61 0.00", "B 3.70 -2.14 0.00", "B 4.96 0.01 0.00", "B 3.69 2.17 0.00", "B 2.49 4.33 0.00", "N -3.69 -0.74 0.00", "B -3.77 -2.18 0.00", "N -2.51 -2.87 0.00", "B -2.35 -0.18 0.00", "B -3.62 2.09 0.00", "N -2.27 1.31 0.00", "B -0.03 -4.28 0.00", "B -1.33 -2.05 0.00", "N -0.07 -2.81 0.00"]}, "run_times": ["relaxation with r²SCAN+rVV10 in our DFT code (2 atoms): 4 s on 8 vCPUs (AMD EPYC).", "starting structures, relaxed by the learned potential PET-MAD-S 1.6 (68 atoms): 52 s on 4 vCPUs (AMD EPYC).", "r²SCAN+rVV10 relaxations in our DFT code, with searches for lower electronic states, 21 runs (68 to 69 atoms): 28 to 166 s each on 16 vCPUs (AMD EPYC).", "a search for resting places and paths, by the learned potential PET-MAD-S 1.6 (69 atoms): 134 s on 8 vCPUs (AMD EPYC).", "single points in our DFT code, with searches for lower electronic states, by r²SCAN+rVV10, rev-vdW-DF2, RPBE, 3 runs (1 to 69 atoms): 40 to 396 s each on 16 vCPUs (AMD EPYC).", "HSE06+rVV10 single point in our DFT code, started from r²SCAN+rVV10's, with searches for lower electronic states, 3 runs (1 to 69 atoms): 19 to 28 s each on one H200.", "r²SCAN+rVV10 relaxation of the solid metal in our DFT code (1 atoms): 9 s on 8 vCPUs (AMD EPYC)."]}